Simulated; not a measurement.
{"formula": "RbCr4TiSe8", "space_group": "C2/m", "property": "electric field gradients and quadrupole couplings", "method": {"name": "r²SCAN", "program": "dft", "known_error": "In our tests on 74 crystals, none a known magnet or with a U, 83 quadrupole couplings lay typically 10% from the measured ones, but small ones can be far off, and in four salts with nearly degenerate d orbitals Fe's Mössbauer splittings were mostly 1.6 to 3 times too large."}, "notes": ["The gradients are for atoms at rest. Vzz is the tensor's principal value of largest size. A coupling is the size of eQVzz/h, for the isotope's tabulated quadrupole moment Q (Stone, IAEA, INDC(NDS)-0833, 2021). A site's number counts its element's sites in the structure's order.", "The gradients are those of the magnetic state, whose order, uneven filling of the orbitals or slight distortion can give a site a gradient or an asymmetry that the structure's symmetry forbids. Where it makes a site's atoms differ, the largest is given. An NQR line leaves out the hyperfine field of that order, which would split it.", "The remaining notes are on the crystal's structure and ground state.", "r²SCAN can give a metal moments that are too large, or that the real one lacks, and can choose the wrong order."], "caution": "Some of these results are doubtful; see the notes after them.", "structure": {"cell": {"a": 18.884, "b": 3.684, "c": 9.205, "beta": 103.77}, "sites": [["Rb", "2a", 0, 0, 0], ["Cr", "4i", 0.1586, 0, 0.4807], ["Cr", "4i", 0.2058, 0, 0.8367], ["Ti", "2d", 0, 0.5, 0.5], ["Se", "4i", 0.0763, 0, 0.6624], ["Se", "4i", 0.2621, 0, 0.3459], ["Se", "4i", 0.3297, 0, 0.0104], ["Se", "4i", 0.411, 0, 0.6734]], "relaxed_in": "r²SCAN", "starting_structure": "a calculated one, made by putting other elements into a structure from the Materials Project or the Crystallography Open Database and relaxing it with the learned potential PET-OMat"}, "values": {"sites": {"Rb": {"Vzz_1e21_V_per_m2": 4.98, "asymmetry": 0.4, "isotope": "87Rb", "quadrupole_coupling_size_MHz": 16.1, "highest_NQR_line_MHz": 8.25}, "Cr1": {"Vzz_1e21_V_per_m2": -0.32, "asymmetry": 0.95, "isotope": "53Cr", "quadrupole_coupling_size_MHz": 1.16, "highest_NQR_line_MHz": 0.662}, "Cr2": {"Vzz_1e21_V_per_m2": -1.69, "asymmetry": 0.25, "isotope": "53Cr", "quadrupole_coupling_size_MHz": 6.13, "highest_NQR_line_MHz": 3.1}, "Ti": {"Vzz_1e21_V_per_m2": -3.64, "asymmetry": 0.45, "Vzz_axis": "at 56° to its shortest bond (to Se)", "isotope": "49Ti", "quadrupole_coupling_size_MHz": 21.7, "highest_NQR_line_MHz": 4.56}, "Se1": {"Vzz_1e21_V_per_m2": -8.64, "asymmetry": 0.32}, "Se2": {"Vzz_1e21_V_per_m2": -4.32, "asymmetry": 0.26}, "Se3": {"Vzz_1e21_V_per_m2": -5.29, "asymmetry": 0.8}, "Se4": {"Vzz_1e21_V_per_m2": -9.39, "asymmetry": 0.57}}}, "ground_state": {"method": "r²SCAN", "program": "dft", "energy_above_hull_meV_per_atom": 14, "magnetic_order": "ferromagnetic"}, "notes_on_the_results": {"notes": ["At Rb, Cr1, Cr2, Se1, Se2, Se3 and Se4, a coarser mesh of k-points may change the gradient by up to a quarter, or by 0.04 × 10²¹ V/m² where it is small.", "Where the asymmetry is near 1, Vzz's sign and axis say little.", "The remaining notes are on the crystal's structure and ground state.", "The ground state's bands, in r²SCAN, touch or overlap only slightly, and that functional can close a real gap."]}, "run_times": {"this_property": ["r²SCAN single point with electric field gradients, 2 runs (14 atoms, spin-polarised): 1.7 min (360 k-points) and 4.1 min (648 k-points) on 16 vCPUs (Intel Xeon)."]}}